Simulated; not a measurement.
{"formula": "TlBiBr4", "space_group": "C2/c", "property": "electric field gradients and quadrupole couplings", "method": {"name": "r²SCAN+rVV10", "program": "dft", "known_error": "In our tests on 74 crystals, 83 quadrupole couplings of various elements lay typically 10% from the measured ones, and within 25% four times in five, though small ones can be far off."}, "notes": ["The gradients are for atoms at rest. Vzz is the tensor's principal value of largest size. A coupling is the size of eQVzz/h, for the isotope's tabulated quadrupole moment Q (Stone, IAEA, INDC(NDS)-0833, 2021, and for Bi arXiv:2503.19488). A site's number counts its element's sites in the structure's order. The gradients are calculated with harder PAW data than usual, which can change the gradients at elements other than Bi by about a tenth.", "Spin–orbit coupling is left out, which can move the gradients at and beside Tl and Bi. In our tests it moved some heavy elements' by next to nothing, and Bi's in Bi₂Se₃ by over half.", "The remaining notes are on the crystal's structure and ground state.", "Without spin–orbit coupling, the gap in r²SCAN+rVV10 of a compound of Pb, Bi or Po can be far wider than the real one, as it is in PbTe and Bi₂Te₃.", "With spin–orbit coupling a gap in r²SCAN+rVV10 is usually too narrow, so it needn't be nearer the real one than the gap without."], "caution": "Some of these results are doubtful; see the notes after them.", "values": {"sites": {"Tl": {"Vzz_1e21_V_per_m2": 5.47, "asymmetry": 0.92}, "Bi": {"Vzz_1e21_V_per_m2": -2.82, "asymmetry": 0.95, "Vzz_axis": "along b", "isotope": "209Bi", "quadrupole_coupling_size_MHz": 28.8, "highest_NQR_line_MHz": 4.43}, "Br1": {"Vzz_1e21_V_per_m2": -23.4, "asymmetry": 0.12, "isotope": "79Br", "quadrupole_coupling_size_MHz": 175, "highest_NQR_line_MHz": 87.6}, "Br2": {"Vzz_1e21_V_per_m2": 24.1, "asymmetry": 0.08, "isotope": "79Br", "quadrupole_coupling_size_MHz": 180, "highest_NQR_line_MHz": 89.9}}}, "structure": {"cell": {"a": 7.901, "b": 18.714, "c": 6.745, "beta": 116.25}, "sites": [["Tl", "4e", 0, 0.1911, 0.25], ["Bi", "4e", 0, 0.4311, 0.25], ["Br", "8f", 0.2355, 0.4495, 0.715], ["Br", "8f", 0.2361, 0.3288, 0.2042]], "relaxed_in": "r²SCAN+rVV10", "starting_structure": "a calculated one from the Alexandria database"}, "ground_state": {"method": "r²SCAN+rVV10", "program": "dft", "energy_above_hull_meV_per_atom": 52, "magnetic_order": "none"}, "notes_on_the_results": {"notes": ["By Löwdin's projections, Bi's p orbital along the axis of Vzz holds 0.68 electrons, and the two across it 0.67 each on average. These counts move charge from anions to cations, so they compare only between sites with like neighbours, and to about 0.03 electron. So small an imbalance says little about the gradient.", "Where the asymmetry is near 1, Vzz's sign and axis say little."]}, "run_times": {"this_property": ["r²SCAN+rVV10 single point with electric field gradients (12 atoms, 90 k-points, 800 eV cutoff): 40 s on 16 vCPUs (Intel Xeon).", "r²SCAN+rVV10 single point (12 atoms, 90 k-points): 16 s on 16 vCPUs (Intel Xeon).", "Together these used 15 vCPU-minutes."]}}